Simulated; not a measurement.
{"formula": "SrLaIr", "space_group": "P2_1/m", "property": "Bader charges", "method": {"name": "r²SCAN, with Bader's analysis of the density", "program": "our DFT code", "known_error": "In our tests on over 100 crystals, our DFT code's and VASP's mean charges of an element differed by 0.01 e in the median, and by about 0.3 e at most, in perchlorates, where our DFT code's match a calculation with all the electrons."}, "notes": ["A Bader charge is not an oxidation state: in a salt it's usually smaller, and in an alloy it also counts how the atoms share the space.", "Our own script averages the atoms' charges, and gives any maximum of the density on a bond between two like atoms of a non-metal or metalloid to those atoms.", "Electrons between the atoms, as in an electride, count as an atom's unless the density has a maximum there.", "The values leave out spin–orbit coupling."], "structure": {"cell": {"a": 5.554, "b": 4.667, "c": 7.674, "beta": 104.18}, "sites": [["Sr", "2e", 0.252, 0.25, 0.4286], ["La", "2e", 0.2351, 0.25, 0.9399], ["Ir", "2e", 0.6985, 0.25, 0.8147]], "relaxed_in": "r²SCAN", "starting_structure": "a calculated one from the Alexandria database"}, "values": {"mean_charges_e": {"Sr": 1.11, "La": 1.22, "Ir": -2.32}, "mean_basin_volumes_Å3": {"Sr": 25.8, "La": 26.9, "Ir": 43.7}}, "ground_state": {"method": "r²SCAN", "program": "our DFT code", "energy_above_hull_meV_per_atom": 23, "magnetic_order": "none"}, "run_times": {"this_property": ["Our DFT code, r²SCAN single point with Bader charges (6 atoms, 486 k-points): 34 s on 4 vCPUs (AMD EPYC)."]}}